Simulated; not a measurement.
{"formula": "Tm3Cu4Si4", "space_group": "Immm", "property": "orbital make-up of the electronic states", "method": {"name": "r²SCAN, with Löwdin's projections of the states", "program": "our DFT code", "known_error": "In our tests on 61 crystals, our DFT code and VASP agreed within 0.05 eV on a centre and 1 point on a share nine times in ten, but another choice of orbitals often changes a share by 10 to 60% of itself, and typically moves a centre by 0.1 eV, or by 0.3 for an early metal's d and 0.7 for a metal's p."}, "notes": ["Our DFT code projects the states on free atoms' orbitals, made orthogonal by Löwdin's method, and our own script averages over energy, so counts and shares are approximate.", "A shell's centre is the mean energy of the middle 80% of its filled states, over all its element's atoms, and its marks are the means around their 10% and 90% points. Its count includes its share of the bonds, so a formally empty shell has one too.", "Energies are from the Fermi level, and states are counted down to −12 eV, or −17 for Tm 5d and Si 3p. A shell may have gaps between its marks, so its centre is a mean and needn't be a level. Weight in a distant band can pull a mark far out, and the centre too.", "Densities of states are of both spins, and are converged to about 5%, except beside narrow peaks and in dips. Those at the Fermi level are averaged over about 0.1 eV, so beside a steep edge they take in its tail.", "The rest of the states lies in shells that aren't named, such as most elements' outer s, or in no orbital, as between the atoms. Most metals' empty p shells aren't projected on, so their neighbours' counts and shares take in part of that weight.", "The d shell of Tm is wide enough to take in part of the neighbours' states, so its weight in the filled states and at the Fermi level can be too high.", "The remaining notes are on the crystal's structure and ground state.", "Tm is calculated as trivalent, with its 4f electrons held in the core, so their moment and levels are left out. Its PAW file is pslibrary's, regenerated with an added f projector that was set by agreement with VASP."], "values": {"filled_shells": {"Tm 5d": {"electrons_per_atom": 2.4, "centre_eV": -2.95, "lower_mark_eV": -7.9, "upper_mark_eV": -0.5}, "Cu 3d": {"electrons_per_atom": 9.7, "centre_eV": -3.59, "lower_mark_eV": -4.6, "upper_mark_eV": -2.4}, "Si 3p": {"electrons_per_atom": 3.3, "centre_eV": -3.13, "lower_mark_eV": -6.0, "upper_mark_eV": -0.9}}, "states_at_the_fermi_level_per_eV_per_atom": 0.2, "mean_states_per_eV_per_atom_in_ranges_from_the_fermi_level": {"−1.5 to 0 eV": 0.47, "−0.3 to 0 eV": 0.25, "0 to 0.3 eV": 0.15, "0 to 1.5 eV": 0.24}, "shares_at_the_fermi_level_percent": {"Tm 5d": 45, "Si 3p": 30, "Cu 3d": 15, "the rest": 10}, "states_at_the_fermi_level_per_eV_per_atom_of_its_element": {"Tm 5d": 0.33, "Cu 3d": 0.083, "Si 3p": 0.16}}, "structure": {"cell": {"a": 4.069, "b": 6.466, "c": 13.468}, "sites": [["Tm", "2a", 0, 0, 0], ["Tm", "4j", 0.5, 0, 0.3705], ["Cu", "8l", 0, 0.3086, 0.3304], ["Si", "4h", 0, 0.1856, 0.5], ["Si", "4i", 0, 0, 0.2162]], "relaxed_in": "r²SCAN", "starting_structure": "a calculated one from the Materials Project"}, "ground_state": {"method": "r²SCAN", "program": "our DFT code", "energy_above_hull_meV_per_atom": 0, "magnetic_order_without_4f_moments": "none"}, "notes_on_the_results": {"notes": ["Within 1.5 eV of the Fermi level the density of states, per eV and atom and averaged over about 0.1 eV, is highest (0.71) at the lower end of that range. Within 1.5 eV of the Fermi level it is lowest (0.14) at +0.25 eV."]}, "run_times": {"this_property": ["Our DFT code, r²SCAN single point with density of states (11 atoms, 9×9×9 k-mesh, 17×17×17 k-mesh for the density of states): 52 s on 16 vCPUs (AMD EPYC)."]}}